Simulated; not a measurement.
{"material": "amorphous Si₂₆Ge₂₄Te₂₆Se₂₄", "family": "selector and phase-change alloys", "design": {"base": "Ge", "second": "Te", "second_percent": 26, "third": "Se", "third_percent": 24, "fourth": "Si", "fourth_percent": 26}, "nominal_atomic_percent": {"Ge": 24.0, "Se": 24.0, "Si": 26.0, "Te": 26.0}, "method": "One cell of this glass, which learned potentials quenched from the melt and DFT then relaxed. One cell's values scatter about the glass's. The melts were cooled under a load, which was chosen to bring six trial glasses near their measured densities. So fast a quench leaves more disorder than a real glass has, and the composition may really crystallise or unmix. VASP then calculated the cells in r²SCAN+rVV10 at one k-point, without spin. A cell counts as relaxed if no force is over 0.15 eV/Å. A learned potential proposes how the ions follow a strain or a field, and directions in which it slides are pinned. That can leave one cell's modulus a fifth too high. The moduli are Voigt's averages, an upper bound. Neighbours are counted within 0.4 Å of the sum of their covalent radii but not across four-membered rings, and their means are over the atoms. The mean bond length averages each kind of bond's median. The formation energy is from the elements' crystals and molecules, whose runs had their own cutoff and k-meshes, with no correction. The electrons' responses are plain r²SCAN's. The spectrum is of independent electrons on a finer mesh, with the empty bands raised by HSE06's shift. Tauc's line is fitted where α is 100,000 to 400,000 per cm. The index is at 1550 nm, from that spectrum alone. The index leaves out the defects' absorption, below the Tauc gap or under 0.25 eV in r²SCAN. A nearly gapless cell's index can be a fifth from the others'.", "check_against_measurements": {"summary": "Against measurements on chalcogenide films and glasses, this method's mean error, and its root-mean-square error in a change, were: density 3% low and 4% (32 cases, and 1 with no value); Young's modulus 14% low and 20% (32 cases); index 7% high and 11% (18 cases); dielectric constant κ 4% high and 24% (8 cases, and 2 with no value); Tauc gap 22% low and 29% (27 cases). Over amorphous materials of all sorts, they were 1% high and 2% for 50 bond lengths, and 1% high and 13% for 53 coordination numbers. Between like materials the Tauc gap did no better than predicting no change. There were too few cases to judge dielectric constant κ. No formation energy or thermal conductivity was compared.", "properties": {"density": {"bar": "met", "least_change_taken_as_resolved": "10%"}, "Young's modulus": {"bar": "missed, with an error in a change of 20%, against a bar of 13% and 44% for predicting no change", "least_change_taken_as_resolved": "22%"}, "refractive index": {"bar": "missed, with an error in a change of 11%, against a bar of 3.5% and 22% for predicting no change", "least_change_taken_as_resolved": "13%"}, "mean bond length": {"bar": "missed, with an error in a change of 2.7% among films, against a bar of 2% and 22% for predicting no change", "least_change_taken_as_resolved": "4%"}, "mean coordination number": {"bar": "missed, with an error in a change of 13% (15% among films), against a bar of 10% and 69% for predicting no change", "least_change_taken_as_resolved": "17%"}}, "failed": {"Tauc gap, between like materials": "an error in a change of 29%, against a bar of 9% and 24% for predicting no change"}}, "atoms_in_the_cell": {"Ge": 24, "Se": 24, "Si": 26, "Te": 26}, "density_g_per_cm3": 4.14, "youngs_modulus_gpa": 25.553, "mean_coordination": 2.96, "mean_bond_length_angstrom": 2.469, "formation_energy_ev_per_atom": -0.07, "static_dielectric_constant": 11.511, "refractive_index": 3.033, "tauc_gap_ev": 1.107, "bulk_modulus_gpa": 15.713, "shear_modulus_gpa": 10.396, "electronic_dielectric_constant": 8.331, "hse06_gap_between_levels_at_gamma_ev": 1.209, "failures": [], "structure_from_the_learned_potential": {"cubic_cell_side_angstrom": 14.446, "positions_angstrom": {"Ge": [[14.255, 1.482, 2.456], [0.93, 7.636, 5.521], [10.375, 1.537, 11.724], [2.103, 9.931, 6.677], [12.666, 9.435, 2.192], [8.937, 10.91, 3.251], [8.287, 0.226, 11.684], [9.599, 14.375, 0.95], [10.765, 3.751, 10.731], [3.33, 1.187, 1.613], [7.304, 9.368, 2.272], [1.44, 8.579, 8.777], [0.282, 2.241, 8.922], [4.406, 13.434, 10.417], [2.516, 13.906, 0.049], [14.286, 4.872, 8.082], [3.106, 8.052, 11.842], [3.337, 7.097, 9.489], [3.226, 3.595, 0.691], [5.384, 11.093, 13.318], [2.713, 3.368, 5.288], [12.993, 14.274, 14.024], [4.435, 13.488, 13.006], [1.204, 12.435, 1.552]], "Se": [[9.124, 5.354, 11.401], [3.452, 2.597, 11.819], [9.21, 9.017, 10.789], [1.756, 5.224, 9.932], [13.708, 0.783, 7.238], [9.537, 5.142, 3.291], [3.884, 11.657, 7.288], [0.607, 10.27, 0.59], [6.123, 11.567, 10.383], [9.706, 6.893, 7.993], [2.377, 4.615, 2.823], [5.516, 0.322, 2.094], [0.638, 7.567, 3.125], [7.165, 1.102, 8.263], [3.469, 7.817, 5.998], [2.435, 10.417, 11.808], [9.537, 10.465, 7.266], [0.785, 5.178, 5.856], [10.238, 14.393, 6.535], [5.3, 7.977, 12.925], [12.779, 12.354, 12.641], [11.167, 3.456, 0.22], [7.839, 11.427, 13.684], [6.774, 8.159, 4.295]], "Si": [[5.71, 2.596, 11.337], [13.6, 13.683, 1.8], [4.566, 7.675, 3.959], [0.705, 0.677, 13.501], [4.179, 7.173, 0.298], [3.415, 3.632, 9.755], [7.936, 13.672, 13.839], [6.304, 0.565, 10.352], [5.974, 0.322, 14.304], [10.428, 12.323, 1.973], [10.645, 3.277, 2.448], [12.511, 7.004, 10.566], [11.075, 1.262, 14.003], [4.465, 5.39, 3.431], [5.784, 10.909, 8.213], [8.637, 8.825, 8.564], [0.599, 9.926, 10.52], [13.383, 13.401, 10.713], [8.566, 13.775, 7.989], [7.675, 11.81, 7.078], [1.664, 9.467, 2.465], [10.16, 7.102, 2.181], [11.471, 0.146, 10.126], [10.157, 7.026, 10.247], [11.573, 1.104, 8.001], [3.812, 8.755, 2.025]], "Te": [[6.943, 2.626, 13.55], [0.476, 2.923, 0.267], [7.328, 12.401, 4.676], [1.955, 0.817, 3.855], [1.842, 11.505, 3.939], [8.817, 1.568, 2.792], [8.417, 7.852, 0.501], [5.754, 4.581, 9.753], [13.072, 4.728, 11.509], [11.071, 10.592, 0.351], [5.41, 3.949, 5.193], [10.771, 3.505, 8.099], [9.613, 12.819, 10.164], [1.925, 6.63, 13.77], [13.461, 7.532, 8.22], [12.273, 6.968, 0.928], [10.406, 8.823, 4.132], [5.722, 5.364, 1.247], [12.193, 12.872, 3.693], [6.214, 8.422, 8.14], [1.049, 0.302, 11.008], [5.198, 10.833, 1.699], [13.39, 8.772, 12.107], [14.02, 11.692, 9.018], [2.841, 1.945, 7.983], [12.726, 3.033, 3.889]]}}, "structure_relaxed_by_dft": {"cubic_cell_side_angstrom": 14.554, "positions_angstrom": {"Ge": [[14.345, 1.469, 2.477], [0.908, 7.806, 5.564], [10.516, 1.522, 11.835], [2.179, 10.08, 6.734], [12.75, 9.555, 2.162], [9.0, 10.99, 3.222], [8.37, 0.294, 11.786], [9.655, 14.507, 0.935], [10.899, 3.751, 10.873], [3.357, 1.21, 1.587], [7.333, 9.452, 2.265], [1.497, 8.661, 8.83], [0.098, 2.334, 8.957], [4.534, 13.464, 10.56], [2.549, 14.019, 0.005], [14.449, 4.965, 8.116], [3.164, 8.135, 11.933], [3.395, 7.183, 9.58], [3.214, 3.63, 0.719], [5.388, 11.155, 13.496], [2.542, 3.353, 5.32], [13.107, 14.365, 14.15], [4.507, 13.526, 13.148], [1.229, 12.531, 1.526]], "Se": [[9.284, 5.38, 11.553], [3.469, 2.588, 11.892], [9.28, 9.038, 10.886], [1.799, 5.325, 9.994], [13.734, 0.815, 7.235], [9.701, 5.221, 3.29], [3.963, 11.699, 7.448], [0.609, 10.345, 0.602], [6.295, 11.551, 10.476], [9.833, 6.912, 8.114], [2.314, 4.662, 2.842], [5.574, 0.378, 2.077], [0.608, 7.634, 3.158], [7.216, 1.04, 8.359], [3.479, 7.952, 6.015], [2.503, 10.558, 11.85], [9.627, 10.526, 7.382], [0.766, 5.346, 5.903], [10.275, 14.458, 6.623], [5.377, 7.951, 13.012], [12.871, 12.452, 12.731], [11.312, 3.469, 0.203], [7.853, 11.542, 13.822], [6.767, 8.222, 4.283]], "Si": [[5.727, 2.572, 11.4], [13.729, 13.764, 1.809], [4.554, 7.748, 3.963], [0.711, 0.668, 13.596], [4.247, 7.193, 0.29], [3.378, 3.648, 9.844], [7.985, 13.793, 13.928], [6.369, 0.538, 10.469], [6.021, 0.346, 14.39], [10.477, 12.442, 1.934], [10.757, 3.342, 2.426], [12.648, 7.062, 10.695], [11.191, 1.262, 14.122], [4.396, 5.439, 3.495], [5.89, 10.925, 8.322], [8.738, 8.845, 8.65], [0.668, 10.019, 10.595], [13.509, 13.511, 10.811], [8.604, 13.816, 8.068], [7.751, 11.83, 7.139], [1.672, 9.499, 2.454], [10.234, 7.182, 2.118], [11.57, 0.107, 10.21], [10.285, 7.06, 10.373], [11.625, 1.067, 8.079], [3.826, 8.79, 1.993]], "Te": [[7.014, 2.68, 13.581], [0.496, 2.917, 0.277], [7.411, 12.453, 4.732], [1.955, 0.795, 3.822], [1.825, 11.58, 3.916], [8.849, 1.696, 2.698], [8.432, 7.9, 0.483], [5.737, 4.517, 9.742], [13.215, 4.759, 11.577], [11.155, 10.712, 0.313], [5.205, 3.998, 5.351], [10.891, 3.497, 8.249], [9.673, 12.931, 10.27], [1.973, 6.693, 13.846], [13.587, 7.608, 8.361], [12.376, 7.068, 0.903], [10.448, 8.902, 4.084], [5.721, 5.347, 1.352], [12.269, 12.941, 3.658], [6.326, 8.445, 8.149], [1.05, 0.357, 11.117], [5.186, 10.901, 1.779], [13.607, 8.816, 12.208], [14.123, 11.777, 9.107], [2.664, 2.028, 8.034], [12.833, 3.085, 3.876]]}}, "run_times": ["melt and quench on a learned NEP in LAMMPS, and an anneal on PET-MAD-S 1.6, 6 runs (100 atoms): 1,034 to 1,222 s each on 4 vCPUs (AMD EPYC, Intel Xeon).", "r²SCAN+rVV10 relaxation in VASP, 6 runs (100 atoms): 442 to 1,194 s each on 16 vCPUs (AMD EPYC, Intel Xeon).", "r²SCAN response to a field in VASP, 4 runs (100 atoms): 940 to 2,595 s each on 16 vCPUs (AMD EPYC, Intel Xeon).", "r²SCAN+rVV10 force constants in VASP, 4 runs (100 atoms): 547 to 782 s each on 16 vCPUs (AMD EPYC, Intel Xeon).", "r²SCAN+rVV10 elastic constants in VASP, 6 runs (100 atoms): 712 to 1,790 s each on 16 vCPUs (AMD EPYC, Intel Xeon).", "HSE06 levels in VASP, 4 runs (100 atoms): 151 to 200 s each on 16 vCPUs (AMD EPYC).", "r²SCAN optical spectrum in VASP, 4 runs (100 atoms): 336 to 923 s each on 16 vCPUs (AMD EPYC, Intel Xeon)."]}